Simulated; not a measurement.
{"formula": "LaPd4ZnAl2", "space_group": "R-3m", "property": "relaxed structure and formation energy", "method": {"name": "r²SCAN", "program": "dft", "known_error": "On alloys and other crystals with few anions or none in our tests, it missed measured formation enthalpies by 0.05 eV per atom and volumes by 1.5% on average. Its competing phases and elements may have used any of our builds. Put on one zero, their energies agreed within 0.13 meV per atom in nine of ten, but about one magnetic run in fifty ended in another state."}, "notes": ["A learned potential took the relaxation's first steps, and DFT finished it. No distortion of lower symmetry was looked for, except any that an order of spins or orbitals brings, so the crystal may be unstable against one.", "The hull is built from a list of measured and predicted phases of these elements, in the same method. Most of those were relaxed by a learned potential and then loosely by DFT, which in a few left the potential's cell as it was.", "In our tests the cohesive energies of 22 transition metals missed by 0.4 eV per atom on average, and a compound carries its elements' errors in proportion.", "The states at the Fermi level are averaged over about 0.1 eV.", "A label such as Pd1 counts that element's sites, in the structure's order.", "Our list of phases has no other structure of this formula, so none was compared."], "structure": {"cell": {"a": 4.266, "c": 26.746}, "sites": [["La", "3a", 0, 0, 0], ["Pd", "6c", 0, 0, 0.1338], ["Pd", "6c", 0, 0, 0.4057], ["Zn", "3b", 0, 0, 0.5], ["Al", "6c", 0, 0, 0.2337]], "relaxed_in": "r²SCAN", "before_relaxation": {"source": "a calculated one from the Alexandria database", "space_group": "R-3m", "cell": {"a": 4.297, "c": 26.842}, "sites": [["La", "3a", 0, 0, 0], ["Pd", "6c", 0, 0, 0.1331], ["Pd", "6c", 0, 0, 0.4044], ["Zn", "3b", 0, 0, 0.5], ["Al", "6c", 0, 0, 0.2347]]}}, "values": {"formation_energy_eV_per_atom": -0.812, "energy_above_hull_meV_per_atom": 42, "cohesive_energy_eV_per_atom": 4.44, "band_gap_eV": 0.0, "states_at_fermi_level_per_eV_per_atom": 0.42, "unenhanced_sommerfeld_coefficient_mJ_per_K2_per_mol_of_atoms": 1.0, "density_g_per_cm3": 8.08, "volume_Å3_per_atom": 17.57, "magnetic_order": "none", "dimensions_of_bonding": 3, "is_polar": false, "nearest_neighbours_Å": {"Pd–Zn": 2.52, "Pd–Al": 2.57, "La–Pd": 3.13}, "neighbours": {"La": "6 Pd at 3.13 Å and 6 Al at 3.63 Å [2 more Pd at 3.58 Å]", "Pd1": "3 Zn at 2.62 Å, 4 Al (3 at 2.63 and 1 at 2.67 Å) and 6 Pd (3 at 2.96 and 3 at 3.03 Å)", "Pd2": "1 Zn at 2.52 Å, 3 Al at 2.57 Å, 3 Pd at 2.96 Å and 3 La at 3.13 Å", "Zn": "8 Pd (2 at 2.52 and 6 at 2.62 Å) and 6 Al at 3.05 Å", "Al": "7 Pd (3 at 2.57, 3 at 2.63 and 1 at 2.67 Å), 3 Zn at 3.05 Å and 3 La at 3.63 Å"}, "lowest_mixture_of_other_formulas": [{"formula": "PdAl", "space_group": "P2_13", "share_of_atoms": 0.5, "formation_energy_eV_per_atom": -0.926, "structure_is_from": "the Materials Project"}, {"formula": "La6Pd13Zn4", "space_group": "Im-3m", "share_of_atoms": 0.348, "formation_energy_eV_per_atom": -0.825, "structure_is_from": "the Materials Project"}, {"formula": "La3Pd4Zn4", "space_group": "Immm", "share_of_atoms": 0.083, "formation_energy_eV_per_atom": -0.721, "structure_is_from": "the Materials Project"}, {"formula": "LaPd2Zn3", "space_group": "P6/mmm", "share_of_atoms": 0.068, "formation_energy_eV_per_atom": -0.64, "structure_is_by_analogy": true}], "energy_above_that_mixture_meV_per_atom": 42}, "notes_on_the_results": {"notes": ["The formation energy is relative to double hcp La, fcc Pd (ferromagnetic in r²SCAN, unlike the real metal; the moments lower that metal by about 10 meV per Pd atom), hcp Zn and fcc Al.", "No lower state came from starting with parallel spins."]}, "run_times": {"relaxation_and_ground_state": ["The learned potential PET-MAD, first guess at the structure, which DFT may not use (8 atoms): 13 s on 4 vCPUs (AMD EPYC).", "r²SCAN single point, 5 runs (8 atoms): from 7 s (256 k-points, light settings) to 16 s (256 k-points, spin-polarised, light settings) on 4 vCPUs (AMD EPYC), summing to 61 s.", "r²SCAN relaxation (8 atoms, 338 k-points, 5 steps): 8 s on 16 vCPUs (AMD EPYC).", "r²SCAN single point with band energies (8 atoms, 392 k-points, bands at 180 k-points): 9 s on 16 vCPUs (AMD EPYC).", "Together these used 9.5 vCPU-minutes."]}}